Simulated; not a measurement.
{"formula": "Ba2Ru2Ga5", "space_group": "P4/mmm", "property": "optical response and colour of a metal", "method": {"name": "r²SCAN", "program": "dft", "known_error": "In our tests on 21 metals, its reflectance near 633 nm missed the measured one by 4 percentage points in the median, but by 19 to 28 in copper, TiN and AuAl₂, and in an earlier test by 38 in VN."}, "notes": ["The spectrum is that of independent particles, without local fields or spin–orbit coupling. The free electrons' damping isn't calculated, but taken as 0.1 eV. The transitions between bands are smeared by 0.1 eV, and their lifetimes, which would smooth peaks and dips, are left out.", "A reflectance is a flat surface's at normal incidence, and the colour is that of its mirror reflection in daylight. They and ε are means over polarisations. The film is free-standing and has that mean ε, and the sunlight is AM1.5G. The sphere is far smaller than the wavelength, and a value for a range is a mean over photon energy.", "The lowest plasmon is taken as the first energy at which ε₁ rises through zero with an ε₂ under 2, or under 5 if that zero is sharp. The strongest peak of energy loss can lie far higher. Over 8 eV ε₁ often grazes zero, so the plasmon can be many eV wide, and another zero could have counted. Its energy hasn't been tested against measurement."], "values": {"unscreened_plasma_energy_of_free_electrons_eV": 3.26, "least_unscreened_plasma_energy_over_polarisations_eV": 1.9, "polarisation_of_plasmon_and_onset": "across c", "lowest_plasmon_eV": 11.76, "interband_onset_eV": null, "reflectance_percent": {"450 nm": 41, "550 nm": 36, "633 nm": 36, "650 nm": 36}, "permittivity_at_633_nm": {"ε1": 7.5, "ε2": 8.9}, "interband_ε2": {"0.5 eV": 5.1, "0.75 eV": 5.3, "1 eV": 3.3, "1.25 eV": 2.8, "1.5 eV": 5.9, "2 eV": 8.5, "3 eV": 11, "5 eV": 8.5}, "colour_CIELAB": {"L*": 67, "a*": 0, "b*": -6, "C*": 6}, "sunlight_absorbed_by_an_opaque_piece_percent": 63, "daylight_through_a_10_nm_film_percent": 40, "width_of_hyperbolic_range_eV": 0.0, "absorption_of_a_small_sphere_in_water_um2_per_um3": {"400 to 700 nm": 12, "700 to 1350 nm": 6.1}, "mean_interband_ε2_from_800_to_2500_nm": 4.3}, "structure": {"cell": {"a": 4.755, "c": 10.395}, "sites": [["Ba", "1a", 0, 0, 0], ["Ba", "1b", 0, 0, 0.5], ["Ru", "2h", 0.5, 0.5, 0.2249], ["Ga", "1c", 0.5, 0.5, 0], ["Ga", "4i", 0, 0.5, 0.2505]], "relaxed_in": "r²SCAN", "starting_structure": "a calculated one from the Alexandria database"}, "ground_state": {"method": "r²SCAN", "program": "dft", "energy_above_hull_meV_per_atom": 52, "magnetic_order": "none"}, "notes_on_the_results": {"notes": ["The free electrons' plasma energy is 3.26 eV (3.8 across c and 1.9 along c). The plasmon is given for light polarised across c, where the crystal conducts best. That polarisation's ε₁ first rises through zero at 1.01 eV, but with an ε₂ of 3.7 that is too damped to count as a plasmon. With such a loss a zero counts only if its width is under a fifth of its energy, and this one's width is 0.20 eV, which depends on the assumed damping. The lowest zero that is sharp, or has little loss, is the plasmon at 11.76 eV.", "Up to 8 eV, the mean ε₂ of the transitions between bands has local peaks of 10 at 1.8 eV and 14 at 2.6 eV. For light polarised across c, the ε₂ of the transitions between bands is already over 1 at 0.3 eV, the lowest energy that is looked at, so no onset is given. A clear window, in which it stays under 1 just above the plasmon, is looked for only where the plasmon lies under 5 eV.", "At 633 nm, depending on the polarisation, it reflects 39% across c and 30% along c, a contrast of 8 points by the unrounded values.", "Between 0.5 and 5 eV, a small sphere of it in water absorbs with its most prominent peak at 0.94 eV, where its cross-section for each volume is 17 μm² per μm³ and ε is −2.7 + 4.4i for the polarisation that absorbs most. By 5 eV that cross-section has risen further, to 65. The sphere's plasmon needs ε₁ near −3.5 and a small ε₂.", "From 4.13 eV to 5.00 eV, ε₁ is negative for one polarisation and positive for another, and that is the widest of several such stretches. But to count as hyperbolic it has to be larger in size than ε₂ in both, and no such range is 0.05 eV wide. Within that stretch it comes nearest at 4.80 eV, where ε is −2.4 + 8.0i across c and 3.5 + 12i along c."]}, "run_times": {"this_property": ["r²SCAN single point with independent-particle optics (9 atoms, 294 k-points, 147-point k-mesh for the optics, 145 bands, k·p interpolation between the k-points): 1.8 min on 4 vCPUs (Intel Xeon)."]}}